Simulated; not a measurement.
{"property": "core-level binding energies and their shifts (XPS)", "surface": "bare C54-TiSi₂(001)", "species": "SiH3Cl (chlorosilane), after a reaction on the surface. It is split into SiH3 (bonded to the surface's Si and Ti) and Cl (bonded to the surface's Ti). Within the adsorbate 1 Si–Cl bond opened.", "structure_from": "r²SCAN+rVV10 in our DFT code relaxed it, after a search with a learned potential. That search was for the whole adsorbate and met this product on the way, so other products may lie lower, and the barrier to it wasn't calculated. In that functional it lies at -2.46 eV from the clean slab and the free adsorbate.", "series": ["Core levels of the products of the adsorption of the chlorosilanes on bare C54-TiSi₂(001), changing the number of Cl", "Core levels of the products of the adsorption of SiH3Cl on bare silicides and aluminides, changing the compound"], "slab": "The slab was cut from the bulk crystal, with 4 atomic layers. The lowest 2 are held at the bulk's places. Here its cell has 32 Ti, 65 Si, 3 H and Cl in all, on 1.57 nm², which makes 0.64 of the added species per nm². This four-layer slab takes a slight (2×1) distortion, which is calculated and not a measured one. The clean face is metastable, as a rearranged form of a slab of 96 atoms lies about 1.1 eV lower in r²SCAN+rVV10.", "definition": "A binding energy is the energy that takes one electron out of that atom's core shell, with the other electrons relaxed and the nuclei held, as in the main line of an X-ray photoelectron spectrum (XPS). It counts from the Fermi level. For a shift from a gas, the clean face's work function is added. A shift is this line less the other, so that a positive one is a higher binding energy. Its initial-state part is the change in the depth of the shell's Kohn–Sham level without a hole, and its final-state part is the rest, which is negative where the hole is better screened. Satellites, multiplets and vibrations are left out.", "method": "Plane-wave PAW DFT in VASP 6.6.1, in r²SCAN, RPBE and PBEsol, all on that one structure, with a cutoff of 450 eV, real-space projectors, Gaussian smearing of 0.15 eV, a Γ-centred 3×3 mesh, and the Coulomb kernel cut off across the vacuum. The PAW files are Ti_sv, Si_GW, H and Cl_GW. Each energy is the difference of two self-consistent total energies, with and without the hole (ΔSCF). The hole is spherical and has no spin, and the rest of the core is frozen. The runs have no spin. The electron goes to the Fermi level. Our own classical correction, for a charge and its mirror image with the calculated dipole, takes out the repulsion of the hole's periodic images. Charges are Bader's, from critic2, and count the hole's own. They're only a rough guide to a shift, since a hole makes its atom's basin swell, and the border between two atoms of one element moves easily. So a species' gain of Bader electrons overstates what the hole draws from the slab, most of all where its atom is bonded to the surface. A bond here is a distance within about 0.4 Å of the sum of two covalent radii. For H that is 0.3 Å, but one of the species' that bridges to the surface stays bonded until it's about a fifth further off than in the free molecule.", "scale": "The calculation gives only differences, so each functional is made to match one measured line of each element, which no shift depends on: Si 2p3/2 at 107.1 eV in SiH4 gas (our estimate from the 107.3 eV that Ozaki et al., 2016 give for Si 2p, which we take for the doublet's centre); Cl 2p3/2 at 207.39 eV in HCl gas (as given by Beach, 1985); Ti 2p3/2 at 453.8 eV from the Fermi level in titanium (as given by the X-Ray Data Booklet).", "known_errors": "Our lab check was on faces of metals, clean and with atoms or small molecules. r²SCAN missed 19 measured shifts of the substrate's own top atoms by 0.07 eV on average, or 20% of their mean size (RPBE by 0.06 eV and PBEsol by 0.06 eV), and by 0.1 at most, and had the right sign in 15 of the 15 of 0.2 eV or more. It missed 34 binding energies by 0.20 eV on average, or 0.05% (RPBE by 0.26 eV and PBEsol by 0.27 eV), and by 0.7 at most. In a change of those from one species or surface to another it missed by 0.29 eV, or 23% of the changes' mean size. That met our own marks. It had no case like this one, with such a species on this sort of substrate, so these values' errors may be larger. The scale of Ti is set in a metallic crystal, and carries over to other materials less well. On such scales r²SCAN's binding energies of gases were off from measurements by -0.1 to +0.1 eV for Sn, -1.2 to -0.3 eV for Ti, -1.1 to -0.3 eV for Cr, +0.3 to +0.4 eV for Fe and +0.2 to +0.9 eV for Co (at most 0.3%), and no other element was tested. A distance between such a line and another element's has that error too, and shifts between like compounds should be surer. On the molecules by which we chose the PAW files, r²SCAN's shifts differed on average from those of all-electron PySCF, whose whole core relaxes, by 0.18 eV for Si (7%; 6 molecules; 0.11 eV in the final-state part alone), 0.09 eV for Cl (3%; 7 molecules; 0.03 eV in the final-state part alone) and 0.09 eV for Ti (3%; 3 molecules; 0.10 eV in the final-state part alone). In tests on Al, Cu or Ru, a line moved by 0.02 eV on average and 0.07 at most with the holes twice as far apart, at the same coverage (6 holes, in PBEsol); by 0.01 eV on average and 0.02 at most with a finer k-mesh (6 holes, in PBEsol); by 0.04 eV on average and 0.14 at most with a cutoff of 600 eV and exact projectors (6 holes, in r²SCAN). At the top of a tall species the holes' distance moved one by 0.11 eV. No thicker slab of a metal was tested. No shift of a surface species from a free molecule was checked against measurements, and such a one also has the error of the face's vacuum level. The lines are for this coverage, and include the field of the species in the other cells. In three PBEsol tests outside metals, a quarter of the coverage moved a line by 0.14 to 0.37 eV, or 14 to 27% of the species' change to the vacuum level. A line also depends on its structure: bonds 0.02 Å shorter moved one molecule's Hf 4f by 0.22 eV.", "substrate": {"about": "Its own lines are of a hole in a supercell of 108 atoms of the bulk crystal, at the slab's calculated lattice. The scales' crystals have lattices of their own, so even a pure metal's line can differ a little from the one that sets its scale.", "binding_energy_eV": {"Ti 2p3/2": {"r²SCAN": 453.35, "RPBE": 453.39, "PBEsol": 453.36}, "Si 2p3/2": {"r²SCAN": 98.97, "RPBE": 99.08, "PBEsol": 99.16}}, "clean_face's_work_function_eV": {"r²SCAN": 3.76, "RPBE": 3.66, "PBEsol": 3.84}, "work_function_with_the_species_in_r²SCAN_eV": 4.27}, "lines": [{"line": "Si 2p3/2", "atom": "Si1", "which_is": "Si in SiH3, bonded to 3 H, and to 2 Si and 2 Ti of the surface", "atoms_like_it_with_itself": 1, "bond_lengths_ang": {"H": [1.48, 1.72, 1.73], "surface Si": [2.33, 2.33], "surface Ti": [2.88, 2.88]}, "height_over_the_clean_face's_outermost_heavy_atom_ang": 1.6, "binding_energy_eV": {"r²SCAN": 99.99, "RPBE": 100.01, "PBEsol": 100.05}, "shifts": [{"from": "the substrate's own line", "eV": {"r²SCAN": 1.02, "RPBE": 0.93, "PBEsol": 0.9}, "initial-state_part_in_r²SCAN_eV": 0.6, "final-state_part_in_r²SCAN_eV": 0.42}, {"from": "free SiH3Cl's Si bonded to 3 H and Cl", "eV": {"r²SCAN": -4.3, "RPBE": -4.29, "PBEsol": -4.1}, "initial-state_part_in_r²SCAN_eV": -0.76, "final-state_part_in_r²SCAN_eV": -3.54}], "in_r²SCAN": {"bader_charge_without_and_with_the_hole_e": [1.36, -0.1], "species'_gain_of_bader_electrons_with_the_hole": 1.74, "correction_for_the_hole's_images_already_included_eV": 0.0}}, {"line": "Cl 2p3/2", "atom": "Cl2", "which_is": "Cl, bonded to Ti of the surface", "atoms_like_it_with_itself": 1, "bond_lengths_ang": {"surface Ti": [2.27]}, "height_over_the_clean_face's_outermost_heavy_atom_ang": 2.4, "binding_energy_eV": {"r²SCAN": 198.01, "RPBE": 198.04, "PBEsol": 198.08}, "shifts": [{"from": "free SiH3Cl's Cl bonded to Si", "eV": {"r²SCAN": -4.49, "RPBE": -4.52, "PBEsol": -4.35}, "initial-state_part_in_r²SCAN_eV": -1.37, "final-state_part_in_r²SCAN_eV": -3.12}], "in_r²SCAN": {"bader_charge_without_and_with_the_hole_e": [-0.64, -0.01], "species'_gain_of_bader_electrons_with_the_hole": 0.46, "correction_for_the_hole's_images_already_included_eV": -0.02}}, {"line": "Ti 2p3/2", "atom": "Ti3", "which_is": "surface Ti bonded to H and 8 Si, and to Si of the species", "atoms_like_it_with_itself": 2, "bond_lengths_ang": {"H": [1.85], "Si": "2.54 to 2.96", "species Si": [2.88]}, "height_over_the_clean_face's_outermost_heavy_atom_ang": 0.0, "binding_energy_eV": {"r²SCAN": 453.88, "RPBE": 453.88, "PBEsol": 453.83}, "shifts": [{"from": "the substrate's own line", "eV": {"r²SCAN": 0.53, "RPBE": 0.48, "PBEsol": 0.47}, "initial-state_part_in_r²SCAN_eV": 0.86, "final-state_part_in_r²SCAN_eV": -0.33}], "in_r²SCAN": {"bader_charge_without_and_with_the_hole_e": [1.3, 0.89], "correction_for_the_hole's_images_already_included_eV": 0.0}}, {"line": "Si 2p3/2", "atom": "Si4", "which_is": "surface Si bonded to 2 Si and 4 Ti, and to Si of the species", "atoms_like_it_with_itself": 2, "bond_lengths_ang": {"Si": [2.53, 2.55], "Ti": [2.55, 2.57, 2.92, 2.96], "species Si": [2.33]}, "height_over_the_clean_face's_outermost_heavy_atom_ang": 0.1, "binding_energy_eV": {"r²SCAN": 99.16, "RPBE": 99.24, "PBEsol": 99.34}, "shifts": [{"from": "the substrate's own line", "eV": {"r²SCAN": 0.18, "RPBE": 0.16, "PBEsol": 0.18}, "initial-state_part_in_r²SCAN_eV": 0.24, "final-state_part_in_r²SCAN_eV": -0.06}], "in_r²SCAN": {"bader_charge_without_and_with_the_hole_e": [-0.48, -1.27], "correction_for_the_hole's_images_already_included_eV": 0.0}}, {"line": "Ti 2p3/2", "atom": "Ti5", "which_is": "surface Ti bonded to 8 Si, and to Cl of the species", "atoms_like_it_with_itself": 1, "bond_lengths_ang": {"Si": "2.62 to 2.83", "species Cl": [2.27]}, "height_over_the_clean_face's_outermost_heavy_atom_ang": 0.1, "binding_energy_eV": {"r²SCAN": 454.19, "RPBE": 454.17, "PBEsol": 454.14}, "shifts": [{"from": "the substrate's own line", "eV": {"r²SCAN": 0.84, "RPBE": 0.78, "PBEsol": 0.78}, "initial-state_part_in_r²SCAN_eV": 1.07, "final-state_part_in_r²SCAN_eV": -0.23}], "in_r²SCAN": {"bader_charge_without_and_with_the_hole_e": [1.37, 0.97], "correction_for_the_hole's_images_already_included_eV": 0.0}}], "agreement_of_the_functionals": {"shifts_whose_sign_they_agree_on": 6, "shifts_whose_sign_they_disagree_on": 0, "their_mean_span": "0.10 eV, or 6% of the shifts' mean size"}, "clean_face's_top_atoms'_binding_energies_in_r²SCAN_eV": ["Si bonded to 2 Si and 4 Ti, 0.1 Å deep: 99.04", "Ti bonded to 8 Si, 0.1 Å deep: 453.74", "Ti bonded to 10 Si, 2.2 Å deep: 453.35", "Ti bonded to 10 Si, 2.1 Å deep: 453.68", "Si bonded to 2 Si and 5 Ti, 2.2 Å deep: 99.11"], "structure": {"about": "In Å, with z along the outward normal. The atoms with lines are numbered, and the rest of the species and the slab's nearest atoms follow.", "cell_ang": [[12.547, 0.0, 0.0], [-1.763, 12.492, 0.0], [0.0, 0.0, 20.0]], "atoms": ["Si1 0.00 0.00 0.00", "Cl2 4.45 -0.72 0.76", "Ti3 -0.51 -2.32 -1.64", "Si4 -1.69 0.40 -1.55", "Ti5 4.18 -0.78 -1.49", "H -0.50 -1.64 0.08", "H 0.04 -0.01 1.48", "H 0.51 1.65 0.09", "Ti 0.51 2.33 -1.62", "Si 1.61 -0.31 -1.66", "Si -2.41 2.82 -1.68", "Si -0.94 -0.98 -3.76", "Ti -1.78 1.57 -3.81", "Si -3.20 -1.64 -1.69", "Ti -4.22 0.78 -1.74", "Si 0.34 -4.75 -1.71", "Si 0.00 -3.62 -3.83", "Si 4.51 -2.12 -3.77", "Si 3.22 1.70 -1.71", "Si 3.59 0.50 -3.81", "Si 2.40 -2.87 -1.72", "Si 6.84 -1.55 -1.77", "Si 5.72 1.55 -1.76", "Si 4.97 -3.49 -1.65", "Si -2.19 -4.63 -1.72", "Si -3.57 -0.52 -3.84", "Ti -2.70 -3.13 -3.77", "Ti 6.29 0.00 -3.76", "Ti 1.78 -1.57 -3.83", "Si 0.93 1.00 -3.76"]}, "run_times": ["the ground state of a slab in VASP, in PBEsol and then RPBE and then r²SCAN (101 atoms): 2,465 s on 16 vCPUs (AMD EPYC).", "a core hole of a slab in VASP, in PBEsol and then RPBE and then r²SCAN, 5 runs (101 atoms): 2,309 to 6,692 s each on 16 vCPUs (AMD EPYC, Intel Xeon)."]}